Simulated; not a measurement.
{"formula": "TiRhIr2Al4", "space_group": "R-3m", "property": "altermagnetism and spin splitting", "method": {"name": "r²SCAN", "program": "dft", "known_error": "Its classing of a given order agreed with a second analysis for all 137 antiferromagnets in our tests, so it is as sure as the calculated order and structure."}, "notes": ["The values leave out spin–orbit coupling.", "The remaining notes are on the crystal's structure and ground state.", "r²SCAN can give a metal moments that are too large, or that the real one lacks, and can choose the wrong order."], "caution": "The crystal's structure or ground state is in some doubt; see the notes after the results.", "values": {"is_altermagnet": false, "largest_spin_moment_within_a_sphere_μB": 1.06}, "structure": {"cell": {"a": 4.274, "c": 21.148}, "sites": [["Ti", "3a", 0, 0, 0], ["Rh", "3b", 0, 0, 0.5], ["Ir", "6c", 0, 0, 0.2522], ["Al", "6c", 0, 0, 0.1294], ["Al", "6c", 0, 0, 0.3797]], "relaxed_in": "r²SCAN", "starting_structure": "a calculated one from the Alexandria database"}, "ground_state": {"method": "r²SCAN", "program": "dft", "energy_above_hull_meV_per_atom": 94, "magnetic_order": "antiferromagnetic", "kind_of_order_is_decided_in_this_method": false}, "notes_on_the_results": {"notes": ["In the calculated order, spins are opposed in 2/3 of the Ti–Ti pairs at 4.27 Å. The real crystal's pattern can be another.", "It isn't an altermagnet, since a translation takes one spin's atoms to the other's, which makes the two spins' bands the same at every k-point. None of the orders that were searched is one.", "The remaining notes are on the crystal's structure and ground state.", "The magnetic order is undecided, since the lowest states are too close to rank with confidence.", "In its magnetic order, a distortion strains the crystal by up to 1.2% and shifts atoms by up to 0.02 Å, which is averaged out in the structure that is given."]}}